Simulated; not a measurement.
{"formula": "BaMnRhAs2", "space_group": "I-4m2", "property": "orbital make-up of the electronic states", "method": {"name": "r²SCAN, with Löwdin's projections of the states", "program": "our DFT code", "known_error": "In our tests on 61 crystals, our DFT code and VASP agreed within 0.05 eV on a centre and 1 point on a share nine times in ten, but another choice of orbitals often changes a share by 10 to 60% of itself, and typically moves a centre by 0.1 eV, or by 0.3 for an early metal's d and 0.7 for a metal's p."}, "notes": ["Our DFT code projects the states on free atoms' orbitals, made orthogonal by Löwdin's method, and our own script averages over energy, so counts and shares are approximate.", "A shell's centre is the mean energy of the middle 80% of its filled states, over all its element's atoms, and its marks are the means around their 10% and 90% points. Its count includes its share of the bonds, so a formally empty shell has one too.", "Energies are from the Fermi level, and states are counted down to −12 eV, or −17 for Ba 5p, As 4s and As 4p. A shell may have gaps between its marks, so its centre is a mean and needn't be a level. Weight in a distant band can pull a mark far out, and the centre too.", "Densities of states are of both spins, and are converged to about 5%, except beside narrow peaks and in dips. Those at the Fermi level are averaged over about 0.1 eV, so beside a steep edge they take in its tail.", "The rest of the states lies in shells that aren't named, such as most elements' outer s, or in no orbital, as between the atoms. Most metals' empty p shells aren't projected on, so their neighbours' counts and shares take in part of that weight.", "The empty d shell of Ba is projected on for the shares, and not for the counts.", "The d shell of Ba is wide enough to take in part of the neighbours' states, so its weight at the Fermi level can be too high.", "These states are calculated without spin–orbit coupling, which would split Ba 5p.", "The remaining notes are on the crystal's structure and ground state.", "r²SCAN can give a metal moments that are too large, or that the real one lacks, and can choose the wrong order."], "caution": "The crystal's structure or ground state is in some doubt; see the notes after the results.", "values": {"filled_shells": {"Ba 5p": {"electrons_per_atom": 6.0, "centre_eV": -13.94, "lower_mark_eV": -14.3, "upper_mark_eV": -13.1}, "Mn 3d": {"electrons_per_atom": 5.6, "centre_eV": -3.01, "lower_mark_eV": -4.7, "upper_mark_eV": -1.0}, "Rh 4d": {"electrons_per_atom": 8.4, "centre_eV": -2.81, "lower_mark_eV": -4.8, "upper_mark_eV": -0.8}, "As 4s": {"electrons_per_atom": 1.7, "centre_eV": -11.43, "lower_mark_eV": -12.3, "upper_mark_eV": -7.6}, "As 4p": {"electrons_per_atom": 4.1, "centre_eV": -3.5, "lower_mark_eV": -5.2, "upper_mark_eV": -0.9}}, "states_at_the_fermi_level_per_eV_per_atom": 0.46, "mean_states_per_eV_per_atom_in_ranges_from_the_fermi_level": {"−1.5 to 0 eV": 0.56, "−0.3 to 0 eV": 0.59, "0 to 0.3 eV": 0.51, "0 to 1.5 eV": 0.53}, "shares_at_the_fermi_level_percent": {"Rh 4d": 33, "As 4p": 31, "Mn 3d": 17, "Ba 5d": 11, "As 4s": 2, "the rest": 6}, "states_at_the_fermi_level_per_eV_per_atom_of_its_element": {"Ba 5d": 0.25, "Mn 3d": 0.38, "Rh 4d": 0.76, "As 4s": 0.023, "As 4p": 0.36}}, "structure": {"cell": {"a": 4.103, "c": 12.96}, "sites": [["Ba", "2a", 0, 0, 0], ["Mn", "2c", 0, 0.5, 0.25], ["Rh", "2d", 0, 0.5, 0.75], ["As", "4e", 0, 0, 0.3577]], "relaxed_in": "r²SCAN", "starting_structure": "a calculated one from the Open Quantum Materials Database"}, "ground_state": {"method": "r²SCAN", "program": "our DFT code", "energy_above_hull_meV_per_atom": 79, "magnetic_order": "antiferromagnetic"}, "notes_on_the_results": {"notes": ["Within 1.5 eV of the Fermi level the density of states, per eV and atom and averaged over about 0.1 eV, is highest (0.80) at +1.35 eV. Within 1.5 eV of the Fermi level it is lowest (0.38) at +1.00 eV.", "The remaining notes are on the crystal's structure and ground state.", "In its magnetic order, a distortion strains the crystal by up to 0.4% and shifts atoms by up to 0.02 Å, which is averaged out in the structure that is given."]}, "run_times": {"this_property": ["Our DFT code, r²SCAN single point with density of states, 2 runs (10 atoms, 405 k-points, 2,601-point k-mesh for the density of states, spin-polarised): 2.8 to 3.2 min each on 16 vCPUs (AMD EPYC).", "Of these, the runs added for the analysis of the shells (methods run: r²SCAN) used 52 vCPU-minutes.", "Of these, the runs added for the analysis of the Fermi level (methods run: r²SCAN) used 44 vCPU-minutes.", "A calculation may also rest on runs that weren't added for it."]}}